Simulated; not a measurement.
{"formula": "HgCd3Te4", "space_group": "P-43m", "property": "surface energy and band edges", "of": {"face": "(1 1 0)", "terminations": ["Cd2Te2, with HgCdTe2 at 2.30 Å beneath it as cut", "HgCdTe2, with Cd2Te2 at 2.31 Å beneath it as cut"]}, "method": {"name": "r²SCAN+rVV10 on a slab, with HSE06 for the band edges that are marked so", "program": "dft", "known_error": "In our tests on ten faces, ionisation energies were on average 0.4 eV off in HSE06 and 0.8 in r²SCAN, and up to 1.1 and 1.7 too low (MgO), and seven faces' affinities 0.3 and 0.4 eV off on average, and up to 0.9 and 1.2; the surface energy is untested."}, "notes": ["The cut breaks 5.0 Cd–Te (2.82 Å) and 1.7 Hg–Te (2.83 Å) bonds per nm², for the two new faces together.", "The slab's two sides differ, so its energy and stress are their means, and any pair of numbers is in the order of the terminations.", "The slab is bare and stoichiometric. A learned potential (PET-OMat) chose its cut and starting positions, from which r²SCAN+rVV10 relaxed it, with its middle held. A reconstruction may have been missed.", "The remaining notes are on the crystal's structure and ground state.", "The ground state's two gaps alone don't show whether spin–orbit coupling has inverted the bands.", "Without spin–orbit coupling, a narrow gap in r²SCAN+rVV10 of a compound of Sb, Te, Hg or Tl can be too wide as well as too narrow.", "With spin–orbit coupling a gap in r²SCAN+rVV10 is usually too narrow, unless the bands are inverted, so it needn't be nearer the real one than the gap without."], "caution": "Some of these results are doubtful; see the notes after them.", "structure": {"cell": {"a": 6.519}, "sites": [["Hg", "1a", 0, 0, 0], ["Cd", "3c", 0, 0.5, 0.5], ["Te", "4e", 0.2506, 0.2506, 0.2506]], "relaxed_in": "r²SCAN+rVV10", "starting_structure": "an ordered model of a disordered alloy, made by putting other elements into a structure from the Materials Project or the Crystallography Open Database and relaxing it with the learned potential PET-OMat", "slab": {"atoms": 40, "thickness_A": 23.0, "surface_cell": {"a": 6.52, "b": 9.22, "gamma": 90.0}}}, "values": {"mean_surface_energy_J_per_m2": 0.34, "ionisation_energy_eV": [5.36, 5.43], "electron_affinity_eV": [4.65, 4.72], "ionisation_energy_hse06_eV": [5.58, 5.65], "electron_affinity_hse06_eV": [4.46, 4.53], "mean_tensile_surface_stress_averaged_over_directions_N_per_m": 0.3, "outer_atoms_move_out_from_slab_middle_A": [{"Te": 0.24, "Cd": -0.6}, {"Hg": -0.61, "Cd": -0.62, "Te": 0.23}]}, "ground_state": {"method": "r²SCAN+rVV10", "program": "dft", "energy_above_hull_meV_per_atom": 4, "magnetic_order": "none"}, "notes_on_the_results": {"notes": ["The values leave out spin–orbit coupling, which takes the crystal's gap from 0.71 to 0.45 eV, and can move both band edges. If it inverts the bands, the real face may have states that cross the gap."]}, "run_times": {"this_property": ["The learned potential PET-OMat, first guess at the structure, which DFT may not use (8 atoms): 8 s on 4 vCPUs (Intel Xeon).", "The learned potential PET-OMat, screening and relaxations of candidate slabs, 3 runs (at most 128 atoms): from 33 s (1 face) to 2.5 min (9 faces) on 16 vCPUs (Intel Xeon), summing to 3.9 min.", "r²SCAN+rVV10 single point, 11 runs (cell with vacuum): from 20 s (24 atoms, 25 k-points) to 4.3 min (48 atoms, 36 k-points) on 16 vCPUs (AMD EPYC), summing to 12 min.", "r²SCAN+rVV10 single point, 7 runs: from 12 s (8 atoms, 150 k-points) to 89 s (8 atoms, 828 k-points) on 4 vCPUs (AMD EPYC), summing to 3.7 min.", "r²SCAN+rVV10 relaxation in a fixed cell, 6 runs (cell with vacuum): from 15 s (16 atoms, 16 k-points, 5 steps) to 2.2 min (48 atoms, 8 k-points, 6 steps) on 16 vCPUs (AMD EPYC), summing to 6.6 min.", "r²SCAN+rVV10 single point with band energies, 3 runs (cell with vacuum): from 32 s (24 atoms, 25 k-points, bands at 13 k-points) to 2.9 min (48 atoms, 10 k-points, bands at 17 k-points) on 16 vCPUs (AMD EPYC), summing to 5.2 min.", "r²SCAN+rVV10 single point with band energies, 2 runs (8 atoms, bands at 1 k-point): 7 s (54 k-points) and 9 s (5×5×5 k-mesh) on 4 vCPUs (AMD EPYC).", "HSE06 single point (8 atoms, 54 k-points): 13 s on 16 vCPUs (AMD EPYC).", "HSE06 single point, 3 runs (cell with vacuum): from 5.1 min (16 atoms, 9 k-points) to 49 min (32 atoms, 6 k-points) on 16 vCPUs (AMD EPYC), summing to 64 min.", "Together these used 25 vCPU-hours.", "These runs were for 4 cuts of its faces together."]}}